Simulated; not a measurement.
{"formula": "Y3ScAu4", "space_group": "P4/mmm", "property": "electric field gradients and quadrupole couplings", "method": {"name": "r²SCAN", "program": "dft", "known_error": "In our tests on 74 crystals, 83 quadrupole couplings of various elements lay typically 10% from the measured ones, and within 25% four times in five, though small ones can be far off."}, "notes": ["Spin–orbit coupling is left out, which can move the gradients at and beside Au. In our tests it moved some heavy elements' by next to nothing, and Bi's in Bi₂Se₃ by over half."], "caution": "Some of these results are doubtful; see the notes after them.", "structure": {"cell": {"a": 3.526, "c": 14.214}, "sites": [["Y", "1a", 0, 0, 0], ["Y", "2g", 0, 0, 0.2569], ["Sc", "1b", 0, 0, 0.5], ["Au", "2h", 0.5, 0.5, 0.1275], ["Au", "2h", 0.5, 0.5, 0.3904]], "relaxed_in": "r²SCAN", "starting_structure": "a calculated one from the Alexandria database"}, "values": {"sites": null}, "ground_state": {"method": "r²SCAN", "program": "dft", "energy_above_hull_meV_per_atom": 40, "magnetic_order": "none"}, "notes_on_the_results": {"notes": ["The gradients are for atoms at rest. Vzz is the tensor's principal value of largest size, in 10²¹ V/m², and η its asymmetry. C_Q is the size of eQVzz/h, for ¹⁹⁷Au, which has spin 3/2 and Q = +547 mb (Stone, IAEA, INDC(NDS)-0833, 2021). A site's number counts its element's sites in the structure's order. None is given as a value, since a gradient at Au didn't settle.", "The gradient at Au1 didn't settle, since its Vzz of about −0.21 changes by 0.08 on a coarser mesh of k-points.", "At Au2, Vzz = −5.02 along c (towards a neighbouring Au) and η = 0, so ¹⁹⁷Au has C_Q = 66.4 MHz and its NQR line at 33.2 MHz.", "By Löwdin's projections, Au2's d orbitals hold 9.60 electrons, and dxy + dx²−y² − (dxz + dyz)/2 − dz² is 0.00, with z along the axis of Vzz. These counts move charge from anions to cations, so they compare only between sites with like neighbours, and to about 0.03 electron. A positive imbalance makes Vzz more positive, but uneven p orbitals, which aren't counted, often outweigh it.", "Vzz at other sites: Y1 −0.51, Y2 −1.45, Sc +0.88.", "At another element's site that isn't called unsure, a coarser mesh of k-points may change the gradient by up to a quarter, or by 0.04 × 10²¹ V/m² where it is small."]}, "run_times": {"this_property": ["r²SCAN single point with electric field gradients (8 atoms, 2,312 k-points, 800 eV cutoff): 33 s on 16 vCPUs (AMD EPYC).", "r²SCAN single point with electric field gradients (8 atoms, 1,014 k-points, 800 eV cutoff): 50 s on 4 vCPUs (AMD EPYC).", "r²SCAN single point (8 atoms, 484 k-points): 24 s on 4 vCPUs (AMD EPYC).", "Together these used 14 vCPU-minutes."]}}